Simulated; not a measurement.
{"formula": "SmRu2Ge2", "space_group": "I4/mmm", "property": "surface energy and work function", "of": {"face": "(1 0 1)", "termination": "Ge, with Ru at 0.46 Å beneath it as cut"}, "method": {"name": "r²SCAN on a slab", "program": "our DFT code", "known_error": "In our r²SCAN tests, work functions were 0.2 eV too low on average and up to 0.7 (37 faces of 16 crystals), and five elements' mean surface energies within 21% of measurement; compounds' are untested."}, "notes": ["The surface stress is rough: in our test on one face of a metal, it went from 0.8 to 1.9 N/m with the mesh and the thickness.", "The slab is bare and stoichiometric. A learned potential (PET-OMat) chose its cut and starting positions, from which r²SCAN relaxed it. A reconstruction may have been missed, and no other thickness was tried.", "The remaining notes are on the crystal's structure and ground state.", "Sm is calculated as trivalent, with its 4f electrons held in the core, so their moment and levels are left out. Its PAW file is pslibrary's, regenerated with an added f projector that was set by agreement with VASP."], "structure": {"cell": {"a": 4.259, "c": 9.913}, "sites": [["Sm", "2a", 0, 0, 0], ["Ru", "4d", 0, 0.5, 0.25], ["Ge", "4e", 0, 0, 0.3675]], "relaxed_in": "r²SCAN", "starting_structure": "a measured one from the Crystallography Open Database", "slab": {"atoms": 20, "thickness_A": 15.7, "surface_cell": {"a": 4.26, "b": 5.8, "gamma": 111.5}}}, "values": {"surface_energy_J_per_m2": 1.96, "work_function_eV": 4.65, "tensile_surface_stress_averaged_over_directions_N_per_m": 1.7, "outer_atoms_move_out_from_slab_middle_A": {"Ge": 0.02}}, "ground_state": {"method": "r²SCAN", "program": "our DFT code", "energy_above_hull_meV_per_atom": 0, "magnetic_order_without_4f_moments": "none"}, "notes_on_the_results": {"notes": ["The cut breaks 17.4 Sm–Ge (3.29 Å), 8.7 Ru–Ge (2.43 Å), 8.7 Ru–Ru (3.01 Å), 8.7 Sm–Ru (3.27 Å) and 4.4 Ge–Ge (2.63 Å) bonds per nm², for the two new faces together.", "Another cut of this face gives 2.07 J/m²."]}, "run_times": {"this_property": ["The learned potential PET-OMat, first guess at the structure, which DFT may not use (5 atoms): 9 s on 4 vCPUs (AMD EPYC).", "The learned potential PET-OMat, screening and relaxations of candidate slabs, 3 runs (at most 112 atoms): from 34 s (1 face) to 2.2 min (12 faces) on 16 vCPUs (AMD EPYC), summing to 3.4 min.", "Our DFT code, r²SCAN relaxation in a fixed cell, 5 runs (cell with vacuum): from 22 s (15 atoms, 81 k-points, 5 steps) to 1.9 min (40 atoms, 36 k-points, 6 steps) on 16 vCPUs (Intel Xeon), summing to 4.8 min.", "Our DFT code, r²SCAN single point, 4 runs: from 64 s (5 atoms, 2,366 k-points) to 2.1 min (5 atoms, 2,275 k-points) on 4 vCPUs (Intel Xeon), summing to 6.0 min.", "Our DFT code, r²SCAN single point, 6 runs: from 26 s (10 atoms, 1,134 k-points) to 97 s (40 atoms, 78 k-points, cell with vacuum) on 16 vCPUs (Intel Xeon), summing to 5.8 min.", "Together these used 4.1 vCPU-hours.", "These runs were for 5 cuts of its faces together."]}}